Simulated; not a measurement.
{"formula": "C26H22CuN4O10", "space_group": "P-1", "property": "band gap", "method": {"name": "HSE06, without phonons or spin–orbit coupling", "program": "dft", "known_error": "In our tests on nine magnetic oxides of copper, HSE06's gap was always wider than the measured one, by 1.4 eV on average."}, "notes": ["The least direct gap is taken within one spin.", "Excitations within a partly filled d shell can absorb light far below this gap.", "Coordinates of k are in the reciprocal axes of the conventional cell.", "The remaining notes are on the crystal's structure and ground state.", "r²SCAN+rVV10 can choose the wrong magnetic order, or give one to a crystal that really has none."], "caution": "The crystal's structure or ground state is in some doubt; see the notes after the results.", "values": {"band_gap_eV": 3.2, "gap_type": "between opposite spins", "valence_top_at": "Γ", "conduction_bottom_at": "zone-boundary point k = (0.5, 0, 0)", "least_direct_gap_eV": 3.27, "least_direct_gap_at": "Γ", "sizes_of_the_largest_moments_within_atomic_spheres_μB": {"Cu": 0.75}}, "structure": {"cell": {"a": 6.582, "b": 7.53, "c": 12.65, "alpha": 83.82, "beta": 79.23, "gamma": 81.84}, "sites": [["N", "2i", 0.1886, 0.8193, 0.0782], ["N", "2i", 0.3911, 0.3126, 0.5594], ["H", "2i", 0.0457, 0.2443, 0.7959], ["H", "2i", 0.0804, 0.252, 0.1048], ["H", "2i", 0.0794, 0.1677, 0.5089], ["H", "2i", 0.0937, 0.0081, 0.3435], ["H", "2i", 0.1452, 0.3975, 0.9108], ["H", "2i", 0.186, 0.5338, 0.3008], ["H", "2i", 0.2252, 0.4885, 0.0163], ["H", "2i", 0.2929, 0.7184, 0.6057], ["H", "2i", 0.4172, -0.0175, 0.2075], ["H", "2i", 0.4431, 0.8683, 0.9614], ["H", "2i", 0.4326, 0.5186, 0.7784], ["Cu", "1a", 0, 0, 0], ["C", "2i", 0.1182, 0.7267, 0.1716], ["C", "2i", 0.2293, 0.8651, 0.7958], ["C", "2i", 0.219, 0.1531, 0.4482], ["C", "2i", 0.2284, 0.0651, 0.3563], ["C", "2i", 0.2492, 0.6028, 0.2248], ["C", "2i", 0.2454, 0.3676, 0.9723], ["C", "2i", 0.3914, 0.7893, 0.0354], ["C", "2i", 0.3954, 0.2246, 0.4614], ["C", "2i", 0.418, 0.8696, 0.708], ["C", "2i", 0.4097, 0.0513, 0.2792], ["C", "2i", 0.4245, 0.7826, 0.6155], ["C", "2i", 0.4592, 0.5728, 0.1805], ["C", "2i", 0.4681, 0.3345, 0.9173], ["O", "2i", 0.116, 0.7452, 0.7966], ["O", "2i", 0.1936, 0.2174, 0.0438], ["O", "2i", 0.2053, 0.9836, 0.8631], ["O", "2i", 0.2233, 0.3419, 0.62], ["O", "2i", 0.4444, 0.6474, 0.4237]], "relaxed_in": "r²SCAN+rVV10", "starting_structure": "a measured one from the Crystallography Open Database"}, "ground_state": {"method": "r²SCAN+rVV10", "program": "dft", "energy_above_hull_meV_per_atom": 327, "band_gap_eV": 1.4, "magnetic_order": "ferromagnetic", "kind_of_order_is_decided_in_this_method": false}, "notes_on_the_results": {"notes": ["The valence top is in the minority spin, and the conduction bottom in the other.", "The remaining notes are on the crystal's structure and ground state.", "The magnetic order is undecided, since the lowest states are too close to rank with confidence."]}, "run_times": {"this_property": ["HSE06 single point with band energies (63 atoms, 18 k-points, bands at 6 k-points, spin-polarised): 93 s on 32 vCPUs (AMD EPYC)."]}}